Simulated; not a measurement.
{"formula": "RbRa2IO6", "space_group": "R-3", "property": "electric field gradients and quadrupole couplings", "method": {"name": "r²SCAN", "program": "dft", "known_error": "In our tests on 74 crystals, 83 quadrupole couplings of various elements lay typically 10% from the measured ones, and within 25% four times in five, though small ones can be far off."}, "notes": ["The gradients are for atoms at rest. Vzz is the tensor's principal value of largest size. A coupling is the size of eQVzz/h, for the isotope's tabulated quadrupole moment Q (Stone, IAEA, INDC(NDS)-0833, 2021).", "Spin–orbit coupling is left out, which can move the gradients at and beside I. In our tests it moved some heavy elements' by next to nothing, and Bi's in Bi₂Se₃ by over half.", "We haven't compared a gradient at Ra with measurement, so the known error doesn't cover it.", "The remaining notes are on the crystal's structure and ground state.", "Nearly all the compounds of Ra from which the hull is built are copies of like elements' compounds, so a missing competing phase is likelier than usual.", "The gap in r²SCAN is typically 20 to 30% too narrow, by our tests."], "values": {"sites": {"Rb": {"Vzz_1e21_V_per_m2": 3.46, "asymmetry": 0.0, "isotope": "87Rb", "quadrupole_coupling_size_MHz": 11.2, "highest_NQR_line_MHz": 5.58}, "Ra": {"Vzz_1e21_V_per_m2": 8.28, "asymmetry": 0.0}, "I": {"Vzz_1e21_V_per_m2": -0.048, "asymmetry": 0.0, "Vzz_axis": "along c", "isotope": "127I", "quadrupole_coupling_size_MHz": 0.802, "highest_NQR_line_MHz": 0.241}, "O": {"Vzz_1e21_V_per_m2": 13.3, "asymmetry": 0.09, "isotope": "17O", "quadrupole_coupling_size_MHz": 8.21, "highest_NQR_line_MHz": 2.46}}}, "structure": {"cell": {"a": 6.414, "c": 14.976}, "sites": [["Rb", "3a", 0, 0, 0], ["Ra", "6c", 0, 0, 0.2529], ["I", "3b", 0, 0, 0.5], ["O", "18f", 0.0695, 0.2675, 0.573]], "relaxed_in": "r²SCAN", "starting_structure": "a guess, made by putting other elements into another crystal's structure, with its cell estimated from like compounds, by learned potentials and a fit to DFT's volumes"}, "ground_state": {"method": "r²SCAN", "program": "dft", "energy_above_hull_meV_per_atom": 0, "magnetic_order": "none"}, "notes_on_the_results": {"notes": ["By Löwdin's projections, I's p orbital along the axis of Vzz holds 0.83 electrons, and the two across it 0.83 each on average. These counts move charge from anions to cations, so they compare only between sites with like neighbours, and to about 0.03 electron. In our tests an imbalance of under 0.2 electron followed the gradient poorly."]}, "run_times": {"this_property": ["r²SCAN single point with electric field gradients (10 atoms, 6×6×6 k-mesh): 14 s on 4 vCPUs (Intel Xeon).", "r²SCAN single point (10 atoms, 6×6×6 k-mesh): 18 s on 4 vCPUs (Intel Xeon).", "Together these used 2.1 vCPU-minutes."]}}